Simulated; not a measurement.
{"formula": "Nb5VSn2", "space_group": "P-4m2", "property": "magnetic moments under pressure", "method": {"name": "r²SCAN, from cells of slightly less and more volume with the shape and atoms relaxed, at 0 K", "program": "dft", "known_error": "In our tests of r²SCAN on three strongly magnetic metals, the net moment's fall with pressure was within 12% of the measured one in two of them, but three times too small in YFe₂, and in 29 crystals whose d ln m/d ln V was 1 or more, another meta-GGA found no magnetic order in half, and typically differed by a factor of two in the rest."}, "notes": ["The values leave out spin–orbit coupling.", "The remaining notes are on the crystal's structure and ground state.", "r²SCAN can give a metal moments that are too large, or that the real one lacks, and can choose the wrong order."], "structure": {"cell": {"a": 5.251, "c": 5.297}, "sites": [["Nb", "1a", 0, 0, 0], ["Nb", "4k", 0.2478, 0.5, 0.2421], ["V", "1d", 0, 0, 0.5], ["Sn", "2g", 0, 0.5, 0.7424]], "relaxed_in": "r²SCAN", "starting_structure": "a calculated one from the Open Quantum Materials Database"}, "values": {"log_moment_slope_with_log_volume": 2.8, "hydrostatic_bulk_modulus_GPa": 160}, "ground_state": {"method": "r²SCAN", "program": "dft", "energy_above_hull_meV_per_atom": 17, "magnetic_order": "antiferromagnetic"}, "notes_on_the_results": {"notes": ["With 2% less and more volume (steps of 0.02 in ln V), and the shape and atoms relaxed, in the same magnetic order, the pressure changes by +3.32 and −3.06 GPa, which is a bulk modulus of 160 GPa. Each 1% of volume changes a by 0.33% and c by 0.33%.", "The integral of the spin density's size, which is 0.31 μB per atom, changes by −5.75% when squeezed and by +5.44% when stretched, so d ln m/d ln V is 2.80."]}, "run_times": {"this_property": ["r²SCAN relaxation in a fixed cell, 5 runs (16 atoms, 300 k-points, spin-polarised): from 45 s (2 steps) to 95 s (3 steps) on 16 vCPUs (AMD EPYC), summing to 5.8 min."]}}